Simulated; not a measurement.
{"formula": "CdO", "space_group": "I4/mcm", "property": "spin–orbit splittings at the band edges", "method": {"name": "r²SCAN with spin–orbit coupling", "program": "dft", "known_error": "In our tests on 11 semiconductors with no atom heavier than tellurium, r²SCAN's split-off energies were typically 5% under the measured ones (in Carrier and Wei, arXiv:cond-mat/0403409), while its gaps are usually too narrow, and its spin splittings have had only one test against measurement (Sakano et al., arXiv:1205.3005)."}, "notes": ["The bands, and so the gap, were made self-consistent with spin–orbit coupling, with no atom moved.", "The crystal has an inversion, which with time reversal keeps every level twofold, so no band's spins are split.", "Coordinates of k are in the reciprocal axes of the conventional cell.", "The remaining notes are on the crystal's structure and ground state.", "The gap of an oxide of Zn, Cd, In or tetravalent Sn in r²SCAN is often half the real one."], "values": {"r²SCAN_gap_without_the_coupling_eV": 0.1, "r²SCAN_gap_with_the_coupling_eV": 0.1, "valence_top_at": "near k = (0.01, 0.01, 0.52)", "conduction_bottom_at": "Γ", "valence_spin_splitting_meV": 0, "valence_spin_splitting_coefficient_α_eV_Å": 0, "conduction_spin_splitting_meV": 0, "conduction_spin_splitting_coefficient_α_eV_Å": 0}, "measured": ["Measured on CdO (phase not stated): band gap 0.84 eV (indirect).", "Measured on CdO (Fm-3m): optical gap 2.5 eV.", "Measured on CdO (Fm-3m): optical gap 2.3 eV (direct)."], "structure": {"cell": {"a": 7.647, "c": 4.698}, "sites": [["Cd", "8h", 0.1504, 0.6504, 0], ["O", "8h", 0.3531, 0.8531, 0]], "relaxed_in": "r²SCAN", "starting_structure": "a calculated one from the Alexandria database"}, "ground_state": {"method": "r²SCAN", "program": "dft", "energy_above_hull_meV_per_atom": 110, "magnetic_order": "none"}, "notes_on_the_results": {"notes": ["Without the coupling, neither edge is a threefold level that lies clear of the other bands, so no split-off energy is given.", "The remaining notes are on the crystal's structure and ground state.", "The crystal lies 110 meV per atom above another structure of this formula, a measured one (COD 9006671) in space group Fm-3m."]}, "run_times": {"this_property": ["r²SCAN+SOC single point with band energies (8 atoms, 108 k-points, with a search for the band edges over many further k-points): 4 s on 16 vCPUs (AMD EPYC)."]}}